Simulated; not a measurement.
{"formula": "La3AgIn12", "space_group": "P4/mmm", "property": "relaxed structure and formation energy", "method": {"name": "r²SCAN", "program": "dft", "known_error": "On alloys and other crystals with few anions or none in our tests, it missed measured formation enthalpies by 0.05 eV per atom and volumes by 1.5% on average. Its competing phases and elements may have used any of our builds. Put on one zero, their energies agreed within 0.13 meV per atom in nine of ten, but about one magnetic run in fifty ended in another state."}, "notes": ["A learned potential took the relaxation's first steps, and DFT finished it. No distortion of lower symmetry was looked for, except any that an order of spins or orbitals brings, so the crystal may be unstable against one.", "The hull is built from a list of measured and predicted phases of these elements, in the same method. Most of those were relaxed by a learned potential and then loosely by DFT, which in a few left the potential's cell as it was.", "In our tests the cohesive energies of 22 transition metals missed by 0.4 eV per atom on average, and a compound carries its elements' errors in proportion.", "The states at the Fermi level are averaged over about 0.1 eV.", "A label such as La1 counts that element's sites, in the structure's order.", "The formation energy is relative to double hcp La, fcc Ag and tetragonal In.", "Our list of phases has no other structure of this formula, so none was compared."], "values": {"formation_energy_eV_per_atom": -0.427, "energy_above_hull_meV_per_atom": 36, "cohesive_energy_eV_per_atom": 3.14, "band_gap_eV": 0.0, "states_at_fermi_level_per_eV_per_atom": 0.34, "unenhanced_sommerfeld_coefficient_mJ_per_K2_per_mol_of_atoms": 0.81, "density_g_per_cm3": 7.56, "volume_Å3_per_atom": 26.12, "magnetic_order": "none", "dimensions_of_bonding": 3, "is_polar": false, "nearest_neighbours_Å": {"Ag–In": 3.12, "In–In": 3.12, "La–In": 3.33}, "neighbours": {"La1": "12 In (4 at 3.33 and 8 at 3.38 Å) [cuboctahedron]", "La2": "12 In (4 at 3.34, 4 at 3.41 and 4 at 3.42 Å) [cuboctahedron]", "Ag": "12 In (8 at 3.12 and 4 at 3.33 Å) [cuboctahedron]", "In1": "4 La at 3.33 Å and 8 In at 3.38 Å [cuboctahedron]", "In2": "8 In at 3.12 Å and 4 Ag at 3.33 Å [cuboctahedron]", "In3": "8 In (4 at 3.23 and 4 at 3.60 Å) and 4 La at 3.34 Å [cuboctahedron]", "In4": "8 In (2 at 3.23, 4 at 3.33 and 2 at 3.38 Å) and 4 La (2 at 3.38 and 2 at 3.41 Å) [cuboctahedron]", "In5": "2 Ag at 3.12 Å, 8 In (2 at 3.12, 4 at 3.33 and 2 at 3.60 Å) and 2 La at 3.42 Å"}, "lowest_mixture_of_other_formulas": [{"formula": "LaIn3", "space_group": "P6_3/mmc", "share_of_atoms": 0.667, "formation_energy_eV_per_atom": -0.598, "structure_is_by_analogy": true}, {"formula": "AgIn2", "space_group": "Fm-3m", "share_of_atoms": 0.188, "formation_energy_eV_per_atom": -0.066, "structure_is_by_analogy": true}, {"formula": "LaIn6", "space_group": "P4/nbm", "share_of_atoms": 0.146, "formation_energy_eV_per_atom": -0.353, "structure_is_by_analogy": true}], "energy_above_that_mixture_meV_per_atom": 36}, "structure": {"cell": {"a": 4.715, "c": 18.797}, "sites": [["La", "1a", 0, 0, 0], ["La", "2g", 0, 0, 0.2595], ["Ag", "1b", 0, 0, 0.5], ["In", "1c", 0.5, 0.5, 0], ["In", "1d", 0.5, 0.5, 0.5], ["In", "2h", 0.5, 0.5, 0.2463], ["In", "4i", 0, 0.5, 0.1287], ["In", "4i", 0, 0.5, 0.3911]], "relaxed_in": "r²SCAN", "before_relaxation": {"source": "a calculated one from the Alexandria database", "space_group": "P4/mmm", "cell": {"a": 4.767, "c": 18.622}, "sites": [["La", "1a", 0, 0, 0], ["La", "2g", 0, 0, 0.2597], ["Ag", "1b", 0, 0, 0.5], ["In", "1c", 0.5, 0.5, 0], ["In", "1d", 0.5, 0.5, 0.5], ["In", "2h", 0.5, 0.5, 0.2516], ["In", "4i", 0, 0.5, 0.1295], ["In", "4i", 0, 0.5, 0.3896]]}}, "notes_on_the_results": {"notes": ["The AgIn₂ in the mixture lies 19 meV per atom below a measured form, which is in space group I4/mcm (COD 1509415).", "The relaxed crystal is itself among the listed phases, one from Alexandria.", "No lower state came from starting with parallel or opposed spins."]}, "run_times": {"relaxation_and_ground_state": ["The learned potential PET-MAD, first guess at the structure, which DFT may not use (16 atoms): 20 s on 4 vCPUs (AMD EPYC).", "r²SCAN single point, 7 runs (16 atoms): from 15 s (98 k-points, light settings) to 27 s (98 k-points, spin-polarised, light settings) on 4 vCPUs (AMD EPYC), summing to 2.4 min.", "r²SCAN single point, 6 runs: from 10 s (16 atoms, 256 k-points) to 28 s (32 atoms, 50 k-points, spin-polarised, light settings) on 16 vCPUs (AMD EPYC), summing to 1.8 min.", "r²SCAN relaxation (16 atoms, 98 k-points, 5 steps): 14 s on 16 vCPUs (AMD EPYC).", "r²SCAN single point with band energies (16 atoms, 144 k-points, bands at 75 k-points): 22 s on 16 vCPUs (AMD EPYC).", "Together these used 50 vCPU-minutes."]}}